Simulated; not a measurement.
{"formula": "GdVO4", "space_group": "I4_1/amd", "property": "a calculation that gave no result", "of": {"calculation": "a search for hops corrected by DFT", "settings": {"ion": "O", "by": "interstitial", "charge": 0, "directions": 1}}, "method": {"name": "a search for hops corrected by DFT, for the crystal as relaxed in r²SCAN", "program": "UPET 0.3.1, and the DFT code"}, "notes": ["The remaining notes are on the crystal's structure and ground state.", "In a wide-gap oxide of Ti, V, Nb, Ta, Mo or W, the gap in r²SCAN is typically 0 to 15% below the measured edge of absorption, by our tests.", "r²SCAN can choose the wrong magnetic order, or give one to a crystal that really has none."], "caution": "Some of these results are doubtful; see the notes after them.", "structure": {"origin_choice": 2, "cell": {"a": 7.214, "c": 6.34}, "sites": [["Gd", "4a", 0, 0.75, 0.125], ["V", "4b", 0, 0.25, 0.375], ["O", "16h", 0, 0.0676, 0.2032]], "relaxed_in": "r²SCAN", "starting_structure": "a measured one from the Crystallography Open Database"}, "ground_state": {"method": "r²SCAN", "program": "dft", "energy_above_hull_meV_per_atom": 0, "magnetic_order": "antiferromagnetic"}, "notes_on_the_results": {"notes": ["No barrier is given for interstitial O in a neutral cell, since one candidate hop's saddle wasn't reached or wasn't sought, and the learned potential's rough energy halfway along it leaves open that this hop gives a lower path. The search ran in the learned potential PET-OMat, in a supercell of 48 atoms that repeats every 9.6 Å, with the crystal's lattice held. The supercell is neutral, but its interstitial may pass charge to the crystal's bands, and a real one may be charged. As the potential relaxes it in this supercell, without DFT, the interstitial can rest in several forms. Form A is a pair of O atoms 1.51 Å apart that share one O site. Form B, which is 0.01 eV higher, is at (0.39, 0.06, 0.31), with 1 V at 1.94 Å and 1 O at 1.51 Å. In r²SCAN, form A is the lowest, and form B is 0.01 eV higher. Energies are counted from the interstitial's lowest form, and the potential's values, in the same supercell, are in brackets. Those, and the lengths of the hops, come from structures that the potential relaxed and DFT didn't. The interstitial's hops calculated in r²SCAN are one from form A to form A, in which 3 atoms move together, by 2.26, 0.75 and 0.75 Å, with its saddle at 1.24 eV (1.08); one from form A to form B, in which 3 atoms move together, by 2.85, 0.76 and 0.75 Å, at 1.25 eV (1.08). For the lowest interstitial and the form that is 0.01 eV higher, DFT's energy is that of a structure which the potential relaxed and DFT didn't. The potential's own energies, on structures that it relaxed and DFT didn't, give 1.08 eV in this supercell. Taken as they stand, DFT's give a path in all three directions at 1.24 eV. That figure fails a check, so it may be far off, and doesn't count as a value. For such a defect a potential can be much farther from DFT than for a simple ion in a salt. In the supercell the potential has 1.24 eV for the saddle that limits its own easiest path, and on the same structures, with no atom moved, a second potential, MACE-MPA-0, has 1.10 eV.", "In hindsight, the atoms don't move in step in the hop whose moves are 2.26, 0.75 and 0.75 Å, though they're said to move together. At the top of its path, at least one of them has under a third of the fastest one's pace, for the length of its move."]}, "run_times": {"this_calculation": ["The learned potential PET-OMat, relaxations and nudged elastic bands for an interstitial's hops (49 atoms, at least 12 paths, minima and saddles relaxed again with 289 atoms): 28 min on 16 vCPUs (Intel Xeon).", "The learned potential PET-OMat, finite-difference Hessian to precondition DFT's steps, 4 runs (49 atoms): 35 to 36 s each on 4 vCPUs (AMD EPYC), summing to 2.4 min.", "r²SCAN single point, 6 runs (49 atoms, 1 k-point, spin-polarised): 27 to 30 s each on 4 vCPUs (AMD EPYC), summing to 2.8 min.", "Together these used 7.9 vCPU-hours."]}}